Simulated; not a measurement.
{"formula": "Pb2TcF8", "space_group": "C2/m", "property": "Bader charges", "method": {"name": "r²SCAN, with Bader's analysis of the density", "program": "our DFT code", "known_error": "In our tests on over 100 crystals, our DFT code's and VASP's mean charges of an element differed by 0.01 e in the median, and by about 0.3 e at most, in perchlorates, where our DFT code's match a calculation with all the electrons."}, "notes": ["Sites are numbered by element in the order of the structure's list, and are given only where an element's atoms differ by 0.05 e or more.", "A Bader charge is not an oxidation state: in a salt it's usually smaller, and in an alloy it also counts how the atoms share the space.", "Our own script averages the atoms' charges, and gives any maximum of the density on a bond between two like atoms of a non-metal or metalloid to those atoms.", "The values leave out spin–orbit coupling.", "The remaining notes are on the crystal's structure and ground state.", "r²SCAN can choose the wrong magnetic order, or give one to a crystal that really has none."], "caution": "The crystal's structure or ground state is in some doubt; see the notes after the results.", "structure": {"cell": {"a": 10.436, "b": 7.655, "c": 4.773, "beta": 108.97}, "sites": [["Pb", "4i", 0.3429, 0, 0.6547], ["Tc", "2a", 0, 0, 0], ["F", "4i", 0.12, 0, 0.7686], ["F", "4i", 0.4182, 0, 0.1849], ["F", "8j", 0.1171, 0.1793, 0.2474]], "relaxed_in": "r²SCAN", "starting_structure": "a calculated one from the Alexandria database"}, "values": {"mean_charges_e": {"Pb": 1.66, "Tc": 2.43, "F": -0.72}, "charges_of_unlike_sites_e": {"F1": -0.68, "F2": -0.79, "F3": -0.71}, "mean_basin_volumes_Å3": {"Pb": 21.3, "Tc": 10.5, "F": 15.6}}, "ground_state": {"method": "r²SCAN", "program": "our DFT code", "energy_above_hull_meV_per_atom": 0, "magnetic_order": "antiferromagnetic"}, "notes_on_the_results": {"notes": ["The remaining notes are on the crystal's structure and ground state.", "Without a U, the gap in r²SCAN of a compound with moments on an open d shell can be several times too narrow."]}, "run_times": {"this_property": ["Our DFT code, r²SCAN single point with Bader charges (22 atoms, 128 k-points, spin-polarised): 33 s on 16 vCPUs (Intel Xeon)."]}}